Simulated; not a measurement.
{"material": "amorphous Fe₆₅Zr₂₀Co₉Si₆", "nominal_atomic_percent": {"Co": 9.0, "Fe": 65.0, "Si": 6.0, "Zr": 20.0}, "how_its_cells_were_made": "The learned potential PET-OMat-S 1.0 cooled 4 melts of about 100 atoms (starting temperature 1900 to 2200 K) at 20 to 24 K/ps, with its pressure corrected to DFT's, to 45% of their starting temperature, and then to 300 K in a few ps. VASP, in r²SCAN at one k-point, with collinear spin from a ferromagnetic start, then relaxed each glass's atoms and volume at 0 K. So fast a quench leaves more disorder than a real glass has, and the composition may really crystallise or unmix.", "cell": "Number 4 of 4. One cell's values scatter about the glass's.", "atoms_in_the_cell": {"Co": 10, "Fe": 66, "Si": 6, "Zr": 20}, "structure": {"method": "A learned potential's quench, relaxed in r²SCAN by VASP.", "cubic_cell_side_angstrom": 11.224, "positions_angstrom": {"Co": [[10.91, 2.41, 7.58], [3.61, 10.09, 4.99], [4.56, 0.43, 2.48], [4.25, 0.41, 7.95], [7.64, 6.8, 9.8], [3.96, 3.81, 0.71], [8.83, 10.93, 10.89], [10.84, 4.19, 9.44], [9.44, 7.13, 1.74], [3.45, 7.84, 1.58]], "Fe": [[6.58, 0.62, 7.57], [8.97, 10.09, 2.06], [8.15, 8.55, 0.14], [10.59, 4.57, 6.71], [1.85, 9.81, 0.03], [1.79, 3.87, 10.79], [0.88, 3.33, 5.27], [2.7, 1.23, 3.87], [5.02, 9.45, 2.68], [6.73, 5.14, 7.68], [0.98, 8.61, 9.46], [3.6, 5.19, 9.74], [10.37, 10.38, 4.09], [3.29, 8.03, 4.04], [7.34, 6.22, 0.81], [3.85, 9.47, 9.24], [6.55, 6.77, 5.91], [2.5, 5.75, 0.8], [10.88, 2.98, 0.37], [9.71, 3.01, 5.23], [2.72, 6.87, 8.15], [6.6, 10.75, 1.0], [10.37, 3.05, 2.76], [10.1, 6.8, 10.41], [7.29, 1.41, 9.87], [3.72, 5.22, 2.87], [2.36, 0.03, 9.35], [4.36, 7.57, 6.17], [7.37, 9.29, 6.97], [0.94, 7.61, 0.68], [8.32, 7.27, 7.43], [10.51, 9.2, 0.32], [7.29, 8.45, 2.36], [3.16, 7.6, 10.5], [1.15, 10.75, 5.24], [0.05, 11.13, 10.28], [0.01, 5.33, 0.88], [1.52, 6.77, 2.85], [7.46, 1.99, 5.44], [9.06, 1.17, 3.65], [6.26, 4.21, 1.97], [8.17, 3.62, 3.59], [10.35, 0.85, 6.0], [0.35, 1.41, 3.97], [3.3, 3.31, 5.12], [9.04, 5.38, 8.52], [4.93, 0.85, 10.05], [4.38, 5.11, 7.15], [6.52, 1.9, 3.13], [5.49, 1.93, 0.84], [10.31, 9.54, 6.47], [4.91, 5.98, 0.49], [1.18, 6.09, 9.89], [8.67, 4.19, 10.54], [9.76, 1.75, 9.85], [5.72, 8.23, 0.4], [8.93, 0.24, 8.0], [8.45, 5.29, 5.78], [0.24, 11.13, 7.96], [5.14, 2.75, 7.5], [5.96, 9.16, 4.9], [0.76, 8.32, 4.8], [7.88, 5.95, 3.38], [7.1, 10.8, 3.41], [3.46, 2.54, 9.36], [8.19, 10.9, 5.57]], "Si": [[4.3, 2.79, 2.88], [10.92, 8.54, 2.68], [9.03, 4.69, 1.63], [4.18, 10.11, 0.45], [0.98, 2.0, 9.51], [5.05, 9.74, 7.06]], "Zr": [[10.99, 0.52, 1.58], [6.02, 3.92, 10.09], [2.29, 5.85, 5.29], [2.18, 1.42, 6.76], [1.85, 4.22, 7.88], [5.08, 0.9, 5.22], [2.66, 1.37, 0.65], [8.23, 2.02, 1.09], [5.86, 4.2, 4.97], [9.49, 9.08, 9.04], [11.14, 6.96, 7.35], [1.66, 3.71, 2.59], [2.23, 9.25, 7.05], [2.14, 9.99, 2.67], [6.54, 10.0, 9.55], [8.31, 2.95, 7.75], [8.74, 8.22, 4.68], [10.53, 5.58, 3.95], [5.54, 6.84, 3.2], [5.41, 7.24, 8.7]]}}, "density": {"method": "The volume that VASP's r²SCAN gave after the learned potential's quench.", "known_error": "Against 31 measured amorphous metals it was 3% high on average, and its root-mean-square error in a change was 9%.", "g_per_cm3": 7.36}}